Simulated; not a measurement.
{"formula": "Rb3LiNp2S6", "space_group": "C2/m", "property": "band gap", "method": {"name": "HSE06, without phonons or spin–orbit coupling", "program": "dft", "known_error": "We have no test on such magnets, and in our tests on four magnetic dioxides of actinides HSE06 missed the measured gap by 0.3 eV on average."}, "notes": ["Whether the gap is direct is judged in the zone of the magnetic cell, which is twice as large as the crystal's primitive cell and folds its bands.", "Spin–orbit coupling, which is left out, splits a partly filled f shell, and may change this gap markedly.", "The remaining notes are on the crystal's structure and ground state.", "A partly filled 5f shell has several states in r²SCAN, and a calculation can end in one that is up to 0.1 eV per atom above the lowest, with another gap and another ranking of the magnetic orders.", "The ground state's moments on neptunium are the spins alone, without the orbital moments that spin–orbit coupling brings. The real moments on neptunium, and their order, may be quite different, or they may vanish.", "r²SCAN puts the filled 5f levels of neptunium too high and the empty ones too low, so the real gap may be much wider than r²SCAN's.", "r²SCAN+rVV10 can choose the wrong magnetic order, or give one to a crystal that really has none."], "structure": {"cell": {"a": 7.022, "b": 12.186, "c": 7.903, "beta": 106.98}, "sites": [["Rb", "2a", 0, 0, 0], ["Rb", "4g", 0, 0.3426, 0], ["Li", "2d", 0, 0.5, 0.5], ["Np", "4h", 0, 0.1672, 0.5], ["S", "4i", 0.2166, 0, 0.6881], ["S", "8j", 0.2395, 0.3248, 0.6945]], "relaxed_in": "r²SCAN+rVV10", "starting_structure": "a calculated one from the Alexandria database"}, "values": {"band_gap_eV": 2.53, "gap_type": "direct", "least_direct_gap_eV": 2.53, "band_gap_with_spin_orbit_eV": null}, "ground_state": {"method": "r²SCAN+rVV10", "program": "dft", "energy_above_hull_meV_per_atom": 12, "band_gap_eV": 1.14, "band_gap_with_spin_orbit_eV": 0.99, "magnetic_order": "antiferromagnetic"}, "notes_on_the_results": {"notes": ["HSE06 with spin–orbit coupling isn't set up here for magnets. The change that the coupling makes in r²SCAN+rVV10 would leave a gap of 2.38 eV, but what it does to this partly filled shell there needn't hold in HSE06."]}, "run_times": {"this_property": ["HSE06 single point with band energies, with its SCF unconverged, 2 runs (24 atoms, 12 k-points, bands at 6 k-points, spin-polarised): 87 s to 3.6 min each on 32 vCPUs.", "PBEsol+U single point, with its SCF unconverged (24 atoms, 4 k-points, spin-polarised): 80 s on 4 vCPUs (Intel Xeon).", "PBEsol+U single point, 2 runs (24 atoms, 4 k-points, spin-polarised): 25 s to 2.9 min each on 4 vCPUs (Intel Xeon).", "PBEsol+U search for the lowest filling of the orbitals (24 atoms, 4 k-points, spin-polarised, light settings): 5.6 min on 4 vCPUs (Intel Xeon).", "HSE06 single point with band energies (24 atoms, 12 k-points, bands at 6 k-points, spin-polarised): 13 min on 32 vCPUs (Intel Xeon).", "Together these used 10 vCPU-hours."]}}